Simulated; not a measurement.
{"formula": "CaMg(CO3)2", "space_group": "R-3", "property": "relaxed structure and ground state", "method": {"name": "r²SCANh", "program": "dft", "in_general": "The crystal is relaxed with density functional theory in a plane-wave PAW code, using r²SCANh, a hybrid of r²SCAN with a tenth of exact exchange, with spin. DFT starts from a learned potential's guess (PET-MAD or PET-OMat) where that lies near the starting structure, and from the starting structure too where the guess goes far. A few collinear magnetic orders are tried wherever a moment survives, and the relaxation keeps the starting symmetry unless such an order lowers it. All this is at 0 K, for perfectly ordered crystals, without zero-point energy, spin–orbit coupling, a Hubbard U or long-range dispersion forces. Here r²SCAN relaxes each crystal first and searches its magnetic orders. r²SCANh then relaxes it again on a coarser k-mesh, and its energy is corrected to the usual mesh by the change that r²SCAN shows between the two. That leaves an error of about 2 meV per atom in an insulator, and up to 20 in a metal. Where both functionals give a crystal no moments and a gap of over 0.15 eV, and r²SCAN shows that the coarser mesh displaces its structure, that is corrected in the same way."}, "structure": {"cell": {"a": 4.798, "c": 15.924}, "sites": [["Ca", "3a", 0, 0, 0], ["Mg", "3b", 0, 0, 0.5], ["C", "6c", 0, 0, 0.2426], ["O", "18f", 0.0344, 0.2824, 0.2437]], "relaxed_in": "r²SCANh", "starting_structure": "a measured one from the Crystallography Open Database", "before_relaxation": {"space_group": "R-3", "cell": {"a": 4.807, "c": 16.002}, "sites": [["Ca", "3a", 0, 0, 0], ["Mg", "3b", 0, 0, 0.5], ["C", "6c", 0, 0, 0.2429], ["O", "18f", 0.0354, 0.2834, 0.2439]]}}, "values": {"volume_Å3_per_atom": 10.58, "density_g_per_cm3": 2.89, "formation_energy_eV_per_atom": -2.343, "band_gap_eV": 6.94, "least_direct_gap_eV": 7.35, "magnetic_order": "none"}, "measured": ["Measured at 297 K: a = 4.807 Å and c = 16.002 Å (Reeder and Markgraf, American Mineralogist 71, 795, 1986; COD 9001004). The relaxed volume is 0.9% smaller. In the measured cell, the relaxed fractional coordinates put every atom within 0.01 Å of its measured place."], "notes_on_the_results": {"notes": ["Relaxed CaMg(CO₃)₂: space group R-3, 10 atoms in the primitive cell, 10.58 Å³ per atom, 2.89 g/cm³", "Neighbours: Ca has 6 O at 2.38 Å [CaO₆ octahedron]. Mg has 6 O at 2.08 Å [MgO₆ octahedron]. C has 3 O at 1.28 Å. O has 1 C at 1.28 Å, 1 Mg at 2.08 Å and 1 Ca at 2.38 Å. The shortest Ca–Mg distance is 3.84 Å.", "Formation energy: −2.343 eV per atom, from fcc Ca (space group Fm-3m), hcp Mg (space group P6_3/mmc), graphite (space group P6_3/mmc) and O₂ molecules.", "Magnetism: no moments.", "r²SCAN had relaxed the crystal to 10.64 Å³ per atom.", "Band gap (r²SCANh): 6.94 eV, indirect, from a point near k = (0.58, −0.47, 0.11) to a point near k = (0, 0, 1.17). The least direct gap is 7.35 eV, at the zone-boundary point k = (0, 0.5, 1). On this structure r²SCAN's gap is 5.91 eV, and its least direct gap is 6.28 eV. Here k is in the reciprocal axes of the conventional cell."]}, "run_times": {"this_calculation": ["r²SCAN single point, 4 runs (10 atoms): from 11 s (32 k-points) to 36 s (432 k-points) on 4 vCPUs (Intel Xeon), summing to 96 s.", "r²SCAN relaxation (10 atoms, 98 k-points, 6 steps): 21 s on 4 vCPUs (Intel Xeon).", "r²SCANh relaxation (10 atoms, 32 k-points, 6 steps): 27 s on 16 vCPUs (Intel Xeon).", "r²SCAN single point with band energies, 3 runs (10 atoms, 98 k-points): from 6 s (bands at 60 k-points) to 25 s (bands at 140 k-points) on 4 vCPUs (Intel Xeon), summing to 45 s.", "r²SCANh single point with band energies (10 atoms, 4×4×4 k-mesh, bands at 3 k-points): 56 s on 16 vCPUs (Intel Xeon).", "Together these used 33 vCPU-minutes."]}}